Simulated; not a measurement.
{"property": "how strain changes a hop's barrier", "host": "3C-SiC", "formula": "SiC", "defect": "an interstitial As", "symbol": "As_i", "method": "Plane-wave PAW DFT, in a supercell of 256 sites with one k-point away from Γ, Gaussian smearing of 0.01 eV and no symmetry, at 0 K and without vibrations, dispersion or spin–orbit coupling. The starts are the lowest form and the highest saddle of the lowest path for long-range travel that a search with elastic bands had found in r²SCAN, without strain and with an older build. r²SCAN relaxed the atoms to 0.005 eV/Å without strain, and to 0.01 at each strain of the series. The saddle, to twice those forces, came from a minimum-mode search that tested its curvature and order once but not its ends, and was mostly followed by relaxations across that mode and our own Newton steps along it. HSE06 and PBEsol each moved the atoms again, without strain. Each method has its own lattice and elastic constants, and its cutoff's middle is 450 eV in r²SCAN, 390 eV in HSE06 and 390 eV in PBEsol. Each relaxed cell was searched for lower electronic states, with an open shell's net spin held. A strained one starts from the unstrained structure and magnetic order, so another form may come lower under strain. Dipoles come from the stress less the perfect supercell's, averaged over the defect's own symmetry. Charged formation energies have Kumagai and Oba's correction, with r²SCAN's static permittivity and its slope in the strain. Their dipoles take the band edge's own slope, in place of the program's estimated offset. A barrier is a plain difference of energies.", "known_error": "This kind missed its check against measurements. The main methods missed five measured migration volumes, all small, by 93% of their mean size on average. Only one was in a host with a gap, germanium, where r²SCAN has the right sign but over twice the size. No saddle's anisotropy was checked. A migration volume can depend on the supercell's size, mostly in oxides and Ge. In r²SCAN a larger supercell changed 13 of 77 migration volumes by over 10% and 0.5 Å³, with a median of 19% among those. Ten of them were among the 32 in oxides, and two among the five in Ge.", "definitions": "Strain and stress are positive in tension. The conventional cell's a lies along x and its b in the plane of x and y, and tensors are listed as xx, yy, zz, yz, xz and xy. The elastic dipole is minus the formation energy's slope in the strain, with the atoms' chemical potentials fixed. The relaxation volume is that energy's slope in the pressure, where 1 Å³ is 6.24 meV/GPa. It's the crystal's change of volume at a fixed number of sites. An atom's listed neighbours are only its nearest, and may leave out bonds that are over about a tenth longer. A charged defect's values depend on where its electrons go, and have the Fermi level tied to the valence band's top unless they name the conduction band. Where a strain splits either edge, dipoles and slopes take its mean. The barrier is the saddle's energy over the lowest form's, which needn't lie beside it, and leaves out the defect's formation. The migration dipole is the saddle's less the mean over the lowest form's orientations, and a positive migration volume means that pressure raises the barrier. Under biaxial strain the crystal is a film on the named plane with a free face, and under uniaxial stress a bar along the named direction with free sides, both by linear elasticity. Slopes are for the printed orientation under each equivalent plane or direction. The series takes at each sign the one that lowers the energy most, as if the defect could turn, and does so for the form and the saddle separately, so it gives the easiest copy of this hop, which needn't be enough for long-range travel. The barrier's slopes hold only while a strain splits the lowest form's orientations by less than kT.", "notes": ["In its lowest form the added As has taken a site of C, and the lattice nearby has made room for the C that it ousted.", "By the search, a change of spin on the way could lower the barrier.", "Another saddle on the path lay within 0.15 eV of this one, and could become the highest under strain.", "This charge needn't be the stable one at a given Fermi level."], "host_crystal": {"space_group": "F-43m", "a_b_c_Å": {"r²SCAN": [4.357, 4.357, 4.357], "HSE06": [4.349, 4.349, 4.349], "PBEsol": [4.356, 4.356, 4.356]}, "volume_per_atom_Å3": {"r²SCAN": 10.34, "HSE06": 10.28, "PBEsol": 10.33}, "bulk_modulus_GPa": {"r²SCAN": 226, "HSE06": 232, "PBEsol": 221}, "elastic_constants_in_r²SCAN_GPa": {"C11": 413, "C12": 133, "C44": 260}, "band_gap_eV": {"r²SCAN": 1.72, "HSE06": 2.22, "PBEsol": 1.24}, "gap_under_pressure_meV_per_GPa": {"r²SCAN": -2.8, "HSE06": -2.6, "PBEsol": -4.0}}, "lowest_form": {"charge": 1, "net_spin_μB": 2, "structure_in_r²SCAN": {"point_group_within_0.04_Å": "m", "in_words": "One As has 4 Si at 2.21 to 2.23 Å, and lies on a site of C, which in the perfect crystal has 4 neighbours at a mean 1.89 Å. One C has 1 C at 1.37 Å and 2 Si at 1.75 to 1.76 Å, and lies 0.69 Å from a site of C, which in the perfect crystal has 4 neighbours at a mean 1.89 Å. One C has 1 C at 1.37 Å and 2 Si at 1.79 Å, and lies 0.68 Å from a site of C, which in the perfect crystal has 4 neighbours at a mean 1.89 Å. The host's other largest moves are Si by 0.48 Å, Si by 0.33 Å, Si by 0.32 Å and Si by 0.32 Å. The largest moments, in μB, are 0.55 on C, 0.54 on C, 0.10 on Si and 0.10 on Si.", "nearest_atoms_Å": ["C -0.80 -0.80 -0.67", "C -0.60 -0.60 0.67", "As 1.40 1.40 0.00", "Si -1.94 -1.94 -1.33", "Si 0.28 0.28 -1.55", "Si 0.49 -1.86 1.31", "Si -1.86 0.49 1.31", "Si 2.74 0.20 1.28", "Si 0.20 2.74 1.28", "Si 2.71 2.71 -1.25"]}, "Bader_charges_and_volumes_in_r²SCAN": "As -1.98 e and 22.7 Å³; C -1.58 e and 11.8 Å³; C -1.51 e and 11.8 Å³; the perfect host's C -2.89 e and 16.4 Å³; the perfect host's Si +2.89 e and 4.2 Å³", "elastic_dipole_eV": {"r²SCAN": [34.7, 34.7, 49.6, 3.3, 3.3, -0.8], "HSE06": [35.0, 35.0, 49.6, 3.4, 3.4, -0.8], "PBEsol": [32.9, 32.9, 46.2, 4.0, 4.0, -0.6]}, "relaxation_volume_Å3": {"r²SCAN": 28.1, "HSE06": 27.5, "PBEsol": 27.0}, "relaxation_volume_with_the_Fermi_level_at_the_conduction_band_Å3": {"r²SCAN": 27.6, "HSE06": 27.1, "PBEsol": 26.4}}, "saddle": {"charge": 1, "net_spin_μB": 2, "structure_in_r²SCAN": {"point_group_within_0.04_Å": "1", "in_words": "One As lies between the sites, with 1 C at 1.75 Å, 2 Si at 2.09 to 2.24 Å and 1 Si at 2.52 Å. One C has 1 As at 1.75 Å and 2 Si at 1.78 to 1.83 Å, and lies 0.78 Å from a site of C, which in the perfect crystal has 4 neighbours at a mean 1.89 Å. The host's other largest moves are Si by 0.84 Å. The largest moments, in μB, are 0.55 on As, 0.30 on C and 0.13 on Si.", "nearest_atoms_Å": ["C 0.10 -0.75 -0.44", "As -0.10 0.75 0.44", "Si -1.30 -1.37 -1.34", "Si 1.06 -1.42 0.97", "Si -1.82 1.43 1.42", "Si 1.11 1.09 -1.41"]}, "Bader_charges_and_volumes_in_r²SCAN": "As -0.29 e and 15.6 Å³; C -2.08 e and 13.0 Å³", "elastic_dipole_eV": {"r²SCAN": [31.3, 33.5, 27.8, 11.4, -9.2, -9.3], "HSE06": [31.1, 33.9, 27.6, 11.4, -9.3, -9.4], "PBEsol": [29.2, 31.8, 26.3, 9.4, -8.2, -7.2]}, "relaxation_volume_Å3": {"r²SCAN": 21.8, "HSE06": 21.3, "PBEsol": 21.1}, "relaxation_volume_with_the_Fermi_level_at_the_conduction_band_Å3": {"r²SCAN": 21.4, "HSE06": 20.9, "PBEsol": 20.4}}, "hop": {"largest_moves_between_its_ends": "C by (1.9, -1.9, 1.1) Å and As by (0.1, -0.9, -0.8) Å", "barrier_eV": {"r²SCAN": 3.42, "HSE06": 3.32, "PBEsol": 2.67}, "migration_dipole_eV": {"r²SCAN": [-8.4, -6.1, -11.9, 11.4, -9.2, -9.3], "HSE06": [-8.7, -5.9, -12.2, 11.4, -9.3, -9.4], "PBEsol": [-8.1, -5.5, -11.0, 9.4, -8.2, -7.2]}, "migration_volume_Å3": {"r²SCAN": -6.2, "HSE06": -6.2, "PBEsol": -5.9}, "slopes_of_the_barrier": {"meV_per_%_of_biaxial_strain": {"(0 0 1)": {"r²SCAN": 69, "HSE06": 65, "PBEsol": 59}, "(0 1 0)": {"r²SCAN": 163, "HSE06": 170, "PBEsol": 153}, "(1 0 0)": {"r²SCAN": 126, "HSE06": 122, "PBEsol": 108}}, "meV_per_%_of_strain_under_uniaxial_stress": {"[1 1 0]": {"r²SCAN": 124, "HSE06": 123, "PBEsol": 98}, "[1 -1 0]": {"r²SCAN": -51, "HSE06": -54, "PBEsol": -36}, "[1 0 -1]": {"r²SCAN": 0, "HSE06": 2, "PBEsol": 4}, "[0 1 1]": {"r²SCAN": -40, "HSE06": -43, "PBEsol": -31}, "[0 1 -1], [1 0 1]": {"r²SCAN": 173, "HSE06": 175, "PBEsol": 152}}}, "classical_rates_with_an_assumed_prefactor_of_1e13_per_s": {"at_400_°C": {"log10_of_hops_per_s": {"r²SCAN": -12.6, "HSE06": -11.8, "PBEsol": -7.0}, "factor_at_1_GPa_of_pressure": {"r²SCAN": 2.0, "HSE06": 1.9, "PBEsol": 1.9}, "range_of_the_methods_in_decades": 5.7}, "at_1000_°C": {"log10_of_hops_per_s": {"r²SCAN": -0.5, "HSE06": -0.1, "PBEsol": 2.4}, "factor_at_1_GPa_of_pressure": {"r²SCAN": 1.4, "HSE06": 1.4, "PBEsol": 1.4}, "range_of_the_methods_in_decades": 3.0}}}, "agreement_of_the_methods": "Each of the defect's volumes and slopes has 3 methods. Of the 12 that aren't close to zero, they agree on every sign, and their range is a median 11% of the largest size.", "series_in_r²SCAN": {"hydrostatic_pressure": {"volume_change_%": [-1.5, 0.0, 1.5], "pressure_GPa": [3.5, 0.0, -3.29], "lowest_form": {"mean_distance_from_As_to_its_4_nearest_Si_Å": [2.208, 2.217, 2.227]}, "saddle": {"mean_distance_from_As_to_its_1_nearest_C_Å": [1.747, 1.751, 1.756]}, "barrier_eV": [3.287, 3.421, 3.551]}, "biaxial_strain_on_(0 0 1)_unless_another_is_named": {"strain_%": [-2.0, -1.0, 0.0, 1.0, 2.0], "stress_GPa": [-9.86, -4.76, 0.0, 4.44, 8.59], "volume_change_per_unit_strain": 1.35, "lowest_form": {"plane": ["(0 0 1)", "(0 0 1)", null, "(0 1 0)", "(0 1 0)"], "mean_distance_from_As_to_its_4_nearest_Si_Å": [2.201, 2.209, 2.217, 2.226, 2.235]}, "saddle": {"plane": ["(0 1 0)", "(0 1 0)", null, "(0 0 1)", "(0 0 1)"], "mean_distance_from_As_to_its_1_nearest_C_Å": [1.741, 1.746, 1.751, 1.756, 1.762]}, "barrier_eV": [3.401, 3.416, 3.421, 3.567, 3.705]}, "uniaxial_stress_along_[1 1 0]_unless_another_is_named": {"strain_%": [-1.0, 0.0, 1.0], "stress_GPa": [-5.02, 0.0, 4.75], "volume_change_per_unit_strain": 0.72, "lowest_form": {"direction": ["[1 1 0]", null, "[0 1 1]"], "mean_distance_from_As_to_its_4_nearest_Si_Å": [2.213, 2.217, 2.223]}, "saddle": {"direction": ["[0 1 -1]", null, "[1 -1 0]"], "mean_distance_from_As_to_its_1_nearest_C_Å": [1.749, 1.751, 1.751]}, "barrier_eV": [3.343, 3.421, 3.44]}}, "run_times": ["r²SCAN relaxation and search for lower states of the perfect supercell, in the DFT code (256 atoms): 128 s on 8 vCPUs (AMD EPYC).", "r²SCAN relaxation and search for lower states, in the DFT code (257 atoms): 879 s on 8 vCPUs (Intel Xeon).", "r²SCAN relaxations and searches for lower states under strain of the perfect supercell, in the DFT code, 7 runs (256 atoms): 185 to 572 s each on 8 vCPUs (AMD EPYC).", "r²SCAN relaxations and searches for lower states under strain, in the DFT code (257 atoms): 1,428 s on 8 vCPUs (AMD EPYC).", "r²SCAN saddle search and search for lower states, in the DFT code (257 atoms): 2,031 s on 8 vCPUs (Intel Xeon).", "r²SCAN saddle searches and searches for lower states under strain, in the DFT code (257 atoms): 2,036 s on 8 vCPUs (AMD EPYC).", "HSE06 relaxation and search for lower states of the perfect supercell, in the DFT code (256 atoms): 32 s on one H200.", "HSE06 relaxation and search for lower states, in the DFT code (257 atoms): 1,454 s on 16 vCPUs (Intel Xeon).", "HSE06 saddle search and search for lower states, in the DFT code (257 atoms): 1,601 s on 16 vCPUs (Intel Xeon).", "PBEsol relaxation and search for lower states of the perfect supercell, in the DFT code (256 atoms): 73 s on 8 vCPUs (AMD EPYC).", "PBEsol relaxation and search for lower states, in the DFT code (257 atoms): 213 s on 8 vCPUs (AMD EPYC).", "PBEsol saddle search and search for lower states, in the DFT code (257 atoms): 360 s on 8 vCPUs (AMD EPYC)."]}